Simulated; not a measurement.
{"formula": "SrBi2Ta2O9", "space_group": "Cmc2_1", "property": "relaxed structure and formation energy", "method": {"name": "r²SCAN", "program": "dft", "known_error": "On oxides and halides in our tests, it missed measured formation enthalpies by 0.07 eV per atom and volumes by 1% on average. Its competing phases and elements may have used one too. Put on one zero, their energies agreed within 0.13 meV per atom in nine of ten, but about one magnetic run in fifty ended in another state."}, "notes": ["The values with spin–orbit coupling rest on a further run, with no atom moved. All the others leave it out. In our tests on four compounds of Pb, formation energies lay 0.12 eV per atom below measured enthalpies on average without the coupling, and 0.03 below with it.", "The hull is built from a list of measured and predicted phases of these elements, in the same method. Most of those were relaxed by a learned potential and then loosely by DFT, which in a few left the potential's cell as it was.", "In our tests the cohesive energies of 22 transition metals missed by 0.4 eV per atom on average, and a compound carries its elements' errors in proportion.", "Without spin–orbit coupling, which lowers free atoms of Tl, Pb, Bi and Po, the cohesive energy is too high.", "A label such as O1 counts that element's sites, in the structure's order.", "The formation energy is relative to fcc Sr (ferromagnetic in r²SCAN, unlike the real metal; the moments lower that metal by about 8 meV per Sr atom), rhombohedral Bi, bcc Ta and O₂ molecules."], "values": {"formation_energy_eV_per_atom": -2.601, "energy_above_hull_meV_per_atom": 0, "cohesive_energy_eV_per_atom": 6.02, "band_gap_eV": 2.95, "gap_is_direct": true, "least_direct_gap_eV": 2.95, "density_g_per_cm3": 8.66, "volume_Å3_per_atom": 13.85, "magnetic_order": "none", "formation_energy_with_spin_orbit_eV_per_atom": -2.532, "band_gap_with_spin_orbit_eV": 2.93, "least_direct_gap_with_spin_orbit_eV": 2.97, "dimensions_of_bonding": 3, "is_polar": true, "nearest_neighbours_Å": {"Ta–O": 1.88, "Bi–O": 2.16, "Sr–O": 2.53}, "neighbours": {"Sr": "12 O at 2.53 to 3.03 Å [SrO₁₂ cuboctahedron]", "Bi": "6 O at 2.16 to 2.65 Å", "Ta": "6 O at 1.88 to 2.11 Å [TaO₆ octahedron, uneven bonds, angles 82 to 100°]", "O1": "2 Ta at 2.11 Å (166° apart) and 4 Sr at 2.53 to 3.03 Å", "O2": "2 Ta at 1.95 and 2.04 Å (157° apart) and 2 Sr at 2.59 and 2.61 Å", "O3": "2 Ta at 1.94 and 2.01 Å (172° apart) and 2 Sr at 2.77 and 2.97 Å", "O4": "1 Ta at 1.88 Å and 2 Bi at 2.44 and 2.55 Å", "O5": "4 Bi (3 at 2.16 to 2.32 and 1 at 2.65 Å)"}, "shortest_distances_of_other_pairs_Å": {"Sr–Ta": 3.47, "Bi–Bi": 3.69, "Bi–Ta": 3.72, "Sr–Sr": 3.91, "Ta–Ta": 3.91}, "lowest_mixture_of_other_formulas": [{"formula": "Bi4Ta2O11", "space_group": "P-1", "share_of_atoms": 0.607, "formation_energy_eV_per_atom": -2.099, "structure_is_from": "the Materials Project"}, {"formula": "Sr2Ta2O7", "space_group": "Cmcm", "share_of_atoms": 0.393, "formation_energy_eV_per_atom": -3.331, "structure_is_from": "the Materials Project"}], "energy_above_that_mixture_meV_per_atom": -19}, "measured": ["Measured at an unlisted temperature: a = 25.081 Å, b = 5.519 Å and c = 5.516 Å (Ferroelectrics 248, 27, 2000; COD 1525918). The relaxed volume is 1.6% larger. In the measured cell, the relaxed fractional coordinates put every atom within 0.22 Å of its measured place.", "The measured band gap is 4.1 eV, at room temperature, by spectroscopic ellipsometry, on a film, taken here to be of the form with space group Cmc2_1 (Bahng et al., Applied Physics Letters, 2001).", "A measured gap includes the effects of vibrations and of spin–orbit coupling, which usually narrow it, and an optical one is lower again by the exciton's binding. Where the gap is indirect, a value that isn't said to be direct or indirect may be the lowest direct gap.", "Measured: band gap 3.94 eV (photoconductivity).", "Measured: density 8.801 g/cm³ (from XRD lattice parameters).", "Measured: density 8.785 g/cm³ (orthorhombic layered perovskite, theoretical density from lattice constants).", "Measured: volume 13.64 Å³/atom (diffraction).", "Measured: volume 13.63 Å³/atom (diffraction)."], "structure": {"cell": {"a": 25.136, "b": 5.553, "c": 5.558}, "sites": [["Sr", "4a", 0, 0.2479, 0], ["Bi", "8b", 0.1999, 0.2819, 0.0865], ["Ta", "8b", 0.0833, 0.2521, 0.4971], ["O", "4a", 0, 0.2068, 0.4828], ["O", "8b", 0.0675, 0.491, 0.7453], ["O", "8b", 0.0836, 0.0132, 0.2252], ["O", "8b", 0.1567, 0.317, 0.4772], ["O", "8b", 0.2502, 0.0203, 0.2954]], "relaxed_in": "r²SCAN", "before_relaxation": {"source": "a measured one from the Crystallography Open Database", "space_group": "Cmc2_1", "cell": {"a": 25.081, "b": 5.519, "c": 5.516}, "sites": [["Sr", "4a", 0, 0.245, 0], ["Bi", "8b", 0.2004, 0.2735, 0.032], ["Ta", "8b", 0.0857, 0.2509, 0.491], ["O", "4a", 0, 0.209, 0.473], ["O", "8b", 0.0694, 0.488, 0.746], ["O", "8b", 0.0833, 0.022, 0.209], ["O", "8b", 0.1587, 0.304, 0.476], ["O", "8b", 0.2494, 0.007, 0.261]]}}, "notes_on_the_results": {"notes": ["DFT reaches this structure both by itself and after a learned potential has taken the relaxation's first steps. No distortion of lower symmetry was looked for, except any that an order of spins or orbitals brings, so the crystal may be unstable against one.", "Through its 12 O, Sr shares faces with 4 Sr and 8 Ta, and corners with 4 Sr. Through its 6 O, Bi shares edges with 6 Bi, and corners with 2 Bi (Bi–O–Bi 117°) and 2 Ta. Through its 6 O, Ta shares faces with 4 Sr, and corners with 2 Bi and 5 Ta (Ta–O–Ta 157 to 172°).", "Another structure of this formula, one from the Materials Project in space group Aea2, lies 5 meV per atom above the crystal, which counts as a tie, and has nearly the same volume.", "The relaxed crystal is itself among the listed phases, one from the Materials Project, and the Materials Project or the COD lists a sample in its space group.", "No moments survive from a start with parallel spins.", "The band gap is direct, at the zone-boundary point k = (1, 0, 0). The valence bands are as high at the zone-boundary point k = (0.5, 0.5, 0.5), to within 0.01 eV. The conduction bands are as low at Γ, to within 0.01 eV. Here k is in the reciprocal axes of the conventional cell.", "Without spin–orbit coupling, a wide gap in r²SCAN of an oxide of Bi is typically within about 10% of the measured edge of absorption."]}, "run_times": {"relaxation_and_ground_state": ["r²SCAN single point, 3 runs (28 atoms): from 11 s (20 k-points) to 27 s (36 k-points, spin-polarised) on 4 vCPUs (AMD EPYC), summing to 62 s.", "r²SCAN single point (28 atoms, 100 k-points): 13 s on 16 vCPUs (AMD EPYC).", "r²SCAN relaxation, 2 runs (28 atoms): 10 s (24 k-points, 7 steps) and 14 s (36 k-points, 9 steps) on 16 vCPUs (AMD EPYC).", "r²SCAN single point with band energies, 2 runs (28 atoms, 36 k-points): 11 s (bands at 14 k-points) and 14 s (bands at 43 k-points) on 16 vCPUs (AMD EPYC).", "r²SCAN+SOC single point with band energies (28 atoms, 20 k-points, bands at 9 k-points): 22 s on 16 vCPUs (AMD EPYC).", "Together these used 27 vCPU-minutes."]}}